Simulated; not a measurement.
{"series": "recombinative desorption, as a guest atom changes (reaction: H* + H* → H₂(g); crystal: Si; face: (001)-2×1; cover of the other sites: none; at neighbouring atoms of two dimers in one row (Si–H and Si–H))", "what_changes": "a guest atom", "about": "These values are gathered from the members' own records, and the series may have further members that aren't given here. A pair of members is compared in the methods that have both. The methods disagree on it if two put it in opposite orders, each by more than any stated margin, and it's otherwise too close to tell if one is within that margin. Signs are counted likewise. A percentage is null where the mean size is within the margin. Agreement between methods doesn't show that they're right.", "quantities": [{"quantity": "the barrier from the lowest earlier minimum on the surface to the saddle, in eV", "methods_and_checks": ["Plane-wave PAW DFT on slabs in the DFT code, with no zero-point terms. A learned potential proposed the structures, r²SCAN+rVV10 converged them, and any other method is a single point on those. This sort of step missed our check against measurements. Against 6 measured barriers to the desorption of H₂ from Si, Ge and diamond, and of HCl and HBr from Ge, with zero-point terms added and the lowest of our mechanisms for each, r²SCAN+rVV10 was off by 0.33 eV on average (15% of their mean size), and too high in 4. On the same structures the error was 0.34 eV (15%) in HSE06-D3(BJ), 0.43 eV (19%) in rev-vdW-DF2, 0.49 eV (21%) in RPBE. Of 8 differences over 0.3 eV between those cases, r²SCAN+rVV10 had the right sign in 8, and was off by 0.63 eV (39%) on average. Most of the references rest on desorption peaks with an assumed prefactor, and are uncertain by about 15%. The largest misses, on diamond, are each for one mechanism. RPBE has no dispersion term, so can put a state that dispersion binds, as it does a large adsorbed molecule, far too high. The methods' agreement is therefore also counted without it."], "members": [{"member": "none", "note": "Its own record lists a doubt. In one of its states a bare dimer is flat, and the methods disagree on what that costs.", "r²SCAN+rVV10": 2.26, "HSE06-D3(BJ)": 2.23, "rev-vdW-DF2": 2.01, "RPBE": 2.06}, {"member": "with one As atom as the first atom's partner in its dimer", "note": "Its own record lists a doubt. In one of its states a bare dimer is flat, and the methods disagree on what that costs.", "r²SCAN+rVV10": 2.27, "HSE06-D3(BJ)": 2.23, "rev-vdW-DF2": 2.0, "RPBE": 2.05}, {"member": "with one As atom in the nearest like top site that isn't bonded to the site", "note": "Its own record lists a doubt. In one of its states a bare dimer is flat, and the methods disagree on what that costs. The program warned of one of its states in rev-vdW-DF2.", "r²SCAN+rVV10": 2.28, "HSE06-D3(BJ)": 2.25, "rev-vdW-DF2": 2.04, "RPBE": 2.08}, {"member": "with one As atom just under the site", "note": "Its own record lists a doubt. In one of its states a bare dimer is flat, and the methods disagree on what that costs. The program warned of one of its states in rev-vdW-DF2 and RPBE.", "r²SCAN+rVV10": 2.36, "HSE06-D3(BJ)": 2.38, "rev-vdW-DF2": 2.3, "RPBE": 2.35}, {"member": "with one C atom as the first atom's partner in its dimer", "note": "Its own record lists a doubt. ", "r²SCAN+rVV10": 2.17, "HSE06-D3(BJ)": 2.14, "rev-vdW-DF2": 1.91, "RPBE": 1.97}, {"member": "with one C atom in the nearest like top site that isn't bonded to the site", "note": "Its own record lists a doubt. In one of its states a bare dimer is flat, and the methods disagree on what that costs.", "r²SCAN+rVV10": 2.26, "HSE06-D3(BJ)": 2.24, "rev-vdW-DF2": 2.01, "RPBE": 2.07}, {"member": "with one C atom just under the site", "note": "Its own record lists a doubt. In one of its states a bare dimer is flat, and the methods disagree on what that costs.", "r²SCAN+rVV10": 2.69, "HSE06-D3(BJ)": 2.72, "rev-vdW-DF2": 2.48, "RPBE": 2.52}, {"member": "with one Ga atom as the first atom's partner in its dimer", "note": "Its own record lists a doubt. In one of its states a bare dimer is flat, and the methods disagree on what that costs.", "r²SCAN+rVV10": 2.24, "HSE06-D3(BJ)": 2.22, "rev-vdW-DF2": 1.98, "RPBE": 2.03}, {"member": "with one Ga atom in the nearest like top site that isn't bonded to the site", "note": "Its own record lists a doubt. In one of its states a bare dimer is flat, and the methods disagree on what that costs.", "r²SCAN+rVV10": 2.24, "HSE06-D3(BJ)": 2.21, "rev-vdW-DF2": 1.99, "RPBE": 2.04}, {"member": "with one Ga atom just under the site", "note": "Its own record lists a doubt. In one of its states a bare dimer is flat, and the methods disagree on what that costs.", "r²SCAN+rVV10": 2.17, "HSE06-D3(BJ)": 2.12, "rev-vdW-DF2": 1.91, "RPBE": 1.96}, {"member": "with one Ge atom in the nearest like top site that isn't bonded to the site", "note": "Its own record lists a doubt. In one of its states a bare dimer is flat, and the methods disagree on what that costs.", "r²SCAN+rVV10": 2.26, "HSE06-D3(BJ)": 2.22, "rev-vdW-DF2": 2.01, "RPBE": 2.05}, {"member": "with one Ge atom just under the site", "note": "Its own record lists a doubt. In one of its states a bare dimer is flat, and the methods disagree on what that costs.", "r²SCAN+rVV10": 2.25, "HSE06-D3(BJ)": 2.21, "rev-vdW-DF2": 1.99, "RPBE": 2.04}, {"member": "with one P atom as the first atom's partner in its dimer", "note": "Its own record lists a doubt. In one of its states a bare dimer is flat, and the methods disagree on what that costs.", "r²SCAN+rVV10": 2.26, "HSE06-D3(BJ)": 2.23, "rev-vdW-DF2": 1.99, "RPBE": 2.04}, {"member": "with one P atom in the nearest like top site that isn't bonded to the site", "note": "Its own record lists a doubt. In one of its states a bare dimer is flat, and the methods disagree on what that costs. The program warned of one of its states in rev-vdW-DF2.", "r²SCAN+rVV10": 2.28, "HSE06-D3(BJ)": 2.25, "rev-vdW-DF2": 2.03, "RPBE": 2.09}, {"member": "with one P atom just under the site", "note": "Its own record lists a doubt. In one of its states a bare dimer is flat, and the methods disagree on what that costs. The program warned of one of its states in rev-vdW-DF2 and RPBE.", "r²SCAN+rVV10": 2.42, "HSE06-D3(BJ)": 2.45, "rev-vdW-DF2": 2.35, "RPBE": 2.4}, {"member": "with one Sb atom as the first atom's partner in its dimer", "note": "Its own record lists a doubt. In one of its states a bare dimer is flat, and the methods disagree on what that costs.", "r²SCAN+rVV10": 2.28, "HSE06-D3(BJ)": 2.25, "rev-vdW-DF2": 2.02, "RPBE": 2.07}, {"member": "with one Sb atom in the nearest like top site that isn't bonded to the site", "note": "Its own record lists a doubt. In one of its states a bare dimer is flat, and the methods disagree on what that costs.", "r²SCAN+rVV10": 2.28, "HSE06-D3(BJ)": 2.25, "rev-vdW-DF2": 2.04, "RPBE": 2.08}, {"member": "with one Sb atom just under the site", "note": "The program warned of one of its states in HSE06-D3(BJ).", "r²SCAN+rVV10": 2.2, "HSE06-D3(BJ)": 2.16, "rev-vdW-DF2": 1.89, "RPBE": 1.95}, {"member": "with one Sn atom as the first atom's partner in its dimer", "r²SCAN+rVV10": 2.07, "HSE06-D3(BJ)": 2.01, "rev-vdW-DF2": 1.87, "RPBE": 1.89}, {"member": "with one Sn atom in the nearest like top site that isn't bonded to the site", "note": "Its own record lists a doubt. In one of its states a bare dimer is flat, and the methods disagree on what that costs.", "r²SCAN+rVV10": 2.25, "HSE06-D3(BJ)": 2.22, "rev-vdW-DF2": 1.99, "RPBE": 2.03}, {"member": "with one Sn atom just under the site", "r²SCAN+rVV10": 2.03, "HSE06-D3(BJ)": 1.94, "rev-vdW-DF2": 1.6, "RPBE": 1.62}], "agreement": {"margin": 0.03, "all methods but RPBE": {"on_each_member's_sign": {"agree": 21, "disagree": 0}, "on_each_pair's_order": {"agree": 131, "disagree": 0, "too_close_to_tell": 79}}, "all methods": {"on_each_member's_sign": {"agree": 21, "disagree": 0}, "on_each_pair's_order": {"agree": 131, "disagree": 0, "too_close_to_tell": 79}}, "HSE06-D3(BJ) against r²SCAN+rVV10": {"on_each_member's_sign": {"agree": 21, "disagree": 0}, "on_each_pair's_order": {"agree": 133, "disagree": 0, "too_close_to_tell": 77}, "mean_difference": -0.0281, "mean_absolute_difference_as_percent_of_the_mean_size": 1.6, "mean_absolute_difference_in_changes_between_members_as_percent_of_their_mean_size": 22.5}, "rev-vdW-DF2 against r²SCAN+rVV10": {"on_each_member's_sign": {"agree": 21, "disagree": 0}, "on_each_pair's_order": {"agree": 135, "disagree": 0, "too_close_to_tell": 75}, "mean_difference": -0.243, "mean_absolute_difference_as_percent_of_the_mean_size": 10.8, "mean_absolute_difference_in_changes_between_members_as_percent_of_their_mean_size": 55.2}, "RPBE against r²SCAN+rVV10": {"on_each_member's_sign": {"agree": 21, "disagree": 0}, "on_each_pair's_order": {"agree": 136, "disagree": 0, "too_close_to_tell": 74}, "mean_difference": -0.197, "mean_absolute_difference_as_percent_of_the_mean_size": 8.7, "mean_absolute_difference_in_changes_between_members_as_percent_of_their_mean_size": 55.0}}}, {"quantity": "the largest rise on the whole way from the reactants to the products, any desorption included, in eV", "methods_and_checks": ["Plane-wave PAW DFT on slabs in the DFT code, with no zero-point terms. A learned potential proposed the structures, r²SCAN+rVV10 converged them, and any other method is a single point on those. This sort of step missed our check against measurements. Against 6 measured barriers to the desorption of H₂ from Si, Ge and diamond, and of HCl and HBr from Ge, with zero-point terms added and the lowest of our mechanisms for each, r²SCAN+rVV10 was off by 0.33 eV on average (15% of their mean size), and too high in 4. On the same structures the error was 0.34 eV (15%) in HSE06-D3(BJ), 0.43 eV (19%) in rev-vdW-DF2, 0.49 eV (21%) in RPBE. Of 8 differences over 0.3 eV between those cases, r²SCAN+rVV10 had the right sign in 8, and was off by 0.63 eV (39%) on average. Most of the references rest on desorption peaks with an assumed prefactor, and are uncertain by about 15%. The largest misses, on diamond, are each for one mechanism. RPBE has no dispersion term, so can put a state that dispersion binds, as it does a large adsorbed molecule, far too high. The methods' agreement is therefore also counted without it."], "members": [{"member": "none", "note": "Its own record lists a doubt. In one of its states a bare dimer is flat, and the methods disagree on what that costs.", "r²SCAN+rVV10": 2.26, "HSE06-D3(BJ)": 2.23, "rev-vdW-DF2": 2.01, "RPBE": 2.06}, {"member": "with one As atom as the first atom's partner in its dimer", "note": "Its own record lists a doubt. In one of its states a bare dimer is flat, and the methods disagree on what that costs.", "r²SCAN+rVV10": 2.27, "HSE06-D3(BJ)": 2.23, "rev-vdW-DF2": 2.0, "RPBE": 2.05}, {"member": "with one As atom in the nearest like top site that isn't bonded to the site", "note": "Its own record lists a doubt. In one of its states a bare dimer is flat, and the methods disagree on what that costs. The program warned of one of its states in rev-vdW-DF2.", "r²SCAN+rVV10": 2.28, "HSE06-D3(BJ)": 2.25, "rev-vdW-DF2": 2.04, "RPBE": 2.08}, {"member": "with one As atom just under the site", "note": "Its own record lists a doubt. In one of its states a bare dimer is flat, and the methods disagree on what that costs. The program warned of one of its states in rev-vdW-DF2 and RPBE.", "r²SCAN+rVV10": 2.36, "HSE06-D3(BJ)": 2.38, "rev-vdW-DF2": 2.3, "RPBE": 2.35}, {"member": "with one C atom as the first atom's partner in its dimer", "note": "Its own record lists a doubt. ", "r²SCAN+rVV10": 2.17, "HSE06-D3(BJ)": 2.14, "rev-vdW-DF2": 1.91, "RPBE": 1.97}, {"member": "with one C atom in the nearest like top site that isn't bonded to the site", "note": "Its own record lists a doubt. In one of its states a bare dimer is flat, and the methods disagree on what that costs.", "r²SCAN+rVV10": 2.26, "HSE06-D3(BJ)": 2.24, "rev-vdW-DF2": 2.01, "RPBE": 2.07}, {"member": "with one C atom just under the site", "note": "Its own record lists a doubt. In one of its states a bare dimer is flat, and the methods disagree on what that costs.", "r²SCAN+rVV10": 2.69, "HSE06-D3(BJ)": 2.72, "rev-vdW-DF2": 2.48, "RPBE": 2.52}, {"member": "with one Ga atom as the first atom's partner in its dimer", "note": "Its own record lists a doubt. In one of its states a bare dimer is flat, and the methods disagree on what that costs.", "r²SCAN+rVV10": 2.24, "HSE06-D3(BJ)": 2.22, "rev-vdW-DF2": 1.98, "RPBE": 2.03}, {"member": "with one Ga atom in the nearest like top site that isn't bonded to the site", "note": "Its own record lists a doubt. In one of its states a bare dimer is flat, and the methods disagree on what that costs.", "r²SCAN+rVV10": 2.24, "HSE06-D3(BJ)": 2.21, "rev-vdW-DF2": 1.99, "RPBE": 2.04}, {"member": "with one Ga atom just under the site", "note": "Its own record lists a doubt. In one of its states a bare dimer is flat, and the methods disagree on what that costs.", "r²SCAN+rVV10": 2.17, "HSE06-D3(BJ)": 2.12, "rev-vdW-DF2": 1.91, "RPBE": 1.96}, {"member": "with one Ge atom in the nearest like top site that isn't bonded to the site", "note": "Its own record lists a doubt. In one of its states a bare dimer is flat, and the methods disagree on what that costs.", "r²SCAN+rVV10": 2.26, "HSE06-D3(BJ)": 2.22, "rev-vdW-DF2": 2.01, "RPBE": 2.05}, {"member": "with one Ge atom just under the site", "note": "Its own record lists a doubt. In one of its states a bare dimer is flat, and the methods disagree on what that costs.", "r²SCAN+rVV10": 2.25, "HSE06-D3(BJ)": 2.21, "rev-vdW-DF2": 1.99, "RPBE": 2.04}, {"member": "with one P atom as the first atom's partner in its dimer", "note": "Its own record lists a doubt. In one of its states a bare dimer is flat, and the methods disagree on what that costs.", "r²SCAN+rVV10": 2.26, "HSE06-D3(BJ)": 2.23, "rev-vdW-DF2": 1.99, "RPBE": 2.04}, {"member": "with one P atom in the nearest like top site that isn't bonded to the site", "note": "Its own record lists a doubt. In one of its states a bare dimer is flat, and the methods disagree on what that costs. The program warned of one of its states in rev-vdW-DF2.", "r²SCAN+rVV10": 2.28, "HSE06-D3(BJ)": 2.25, "rev-vdW-DF2": 2.03, "RPBE": 2.09}, {"member": "with one P atom just under the site", "note": "Its own record lists a doubt. In one of its states a bare dimer is flat, and the methods disagree on what that costs. The program warned of one of its states in rev-vdW-DF2 and RPBE.", "r²SCAN+rVV10": 2.42, "HSE06-D3(BJ)": 2.45, "rev-vdW-DF2": 2.35, "RPBE": 2.4}, {"member": "with one Sb atom as the first atom's partner in its dimer", "note": "Its own record lists a doubt. In one of its states a bare dimer is flat, and the methods disagree on what that costs.", "r²SCAN+rVV10": 2.28, "HSE06-D3(BJ)": 2.25, "rev-vdW-DF2": 2.02, "RPBE": 2.07}, {"member": "with one Sb atom in the nearest like top site that isn't bonded to the site", "note": "Its own record lists a doubt. In one of its states a bare dimer is flat, and the methods disagree on what that costs.", "r²SCAN+rVV10": 2.28, "HSE06-D3(BJ)": 2.25, "rev-vdW-DF2": 2.04, "RPBE": 2.08}, {"member": "with one Sb atom just under the site", "note": "The program warned of one of its states in HSE06-D3(BJ).", "r²SCAN+rVV10": 2.2, "HSE06-D3(BJ)": 2.16, "rev-vdW-DF2": 1.89, "RPBE": 1.95}, {"member": "with one Sn atom as the first atom's partner in its dimer", "r²SCAN+rVV10": 2.07, "HSE06-D3(BJ)": 2.01, "rev-vdW-DF2": 1.87, "RPBE": 1.89}, {"member": "with one Sn atom in the nearest like top site that isn't bonded to the site", "note": "Its own record lists a doubt. In one of its states a bare dimer is flat, and the methods disagree on what that costs.", "r²SCAN+rVV10": 2.25, "HSE06-D3(BJ)": 2.22, "rev-vdW-DF2": 1.99, "RPBE": 2.03}, {"member": "with one Sn atom just under the site", "r²SCAN+rVV10": 2.03, "HSE06-D3(BJ)": 1.94, "rev-vdW-DF2": 1.6, "RPBE": 1.62}], "agreement": {"margin": 0.03, "all methods but RPBE": {"on_each_member's_sign": {"agree": 21, "disagree": 0}, "on_each_pair's_order": {"agree": 131, "disagree": 0, "too_close_to_tell": 79}}, "all methods": {"on_each_member's_sign": {"agree": 21, "disagree": 0}, "on_each_pair's_order": {"agree": 131, "disagree": 0, "too_close_to_tell": 79}}, "HSE06-D3(BJ) against r²SCAN+rVV10": {"on_each_member's_sign": {"agree": 21, "disagree": 0}, "on_each_pair's_order": {"agree": 133, "disagree": 0, "too_close_to_tell": 77}, "mean_difference": -0.0281, "mean_absolute_difference_as_percent_of_the_mean_size": 1.6, "mean_absolute_difference_in_changes_between_members_as_percent_of_their_mean_size": 22.5}, "rev-vdW-DF2 against r²SCAN+rVV10": {"on_each_member's_sign": {"agree": 21, "disagree": 0}, "on_each_pair's_order": {"agree": 135, "disagree": 0, "too_close_to_tell": 75}, "mean_difference": -0.243, "mean_absolute_difference_as_percent_of_the_mean_size": 10.8, "mean_absolute_difference_in_changes_between_members_as_percent_of_their_mean_size": 55.2}, "RPBE against r²SCAN+rVV10": {"on_each_member's_sign": {"agree": 21, "disagree": 0}, "on_each_pair's_order": {"agree": 136, "disagree": 0, "too_close_to_tell": 74}, "mean_difference": -0.197, "mean_absolute_difference_as_percent_of_the_mean_size": 8.7, "mean_absolute_difference_in_changes_between_members_as_percent_of_their_mean_size": 55.0}}}, {"quantity": "the reaction energy, in eV", "methods_and_checks": ["Plane-wave PAW DFT on slabs in the DFT code, with no zero-point terms. A learned potential proposed the structures, r²SCAN+rVV10 converged them, and any other method is a single point on those. This sort of step missed our check against measurements. Against 6 measured barriers to the desorption of H₂ from Si, Ge and diamond, and of HCl and HBr from Ge, with zero-point terms added and the lowest of our mechanisms for each, r²SCAN+rVV10 was off by 0.33 eV on average (15% of their mean size), and too high in 4. On the same structures the error was 0.34 eV (15%) in HSE06-D3(BJ), 0.43 eV (19%) in rev-vdW-DF2, 0.49 eV (21%) in RPBE. Of 8 differences over 0.3 eV between those cases, r²SCAN+rVV10 had the right sign in 8, and was off by 0.63 eV (39%) on average. Most of the references rest on desorption peaks with an assumed prefactor, and are uncertain by about 15%. The largest misses, on diamond, are each for one mechanism. RPBE has no dispersion term, so can put a state that dispersion binds, as it does a large adsorbed molecule, far too high. The methods' agreement is therefore also counted without it."], "members": [{"member": "none", "note": "Its own record lists a doubt. In one of its states a bare dimer is flat, and the methods disagree on what that costs.", "r²SCAN+rVV10": 1.97, "HSE06-D3(BJ)": 1.86, "rev-vdW-DF2": 1.51, "RPBE": 1.38}, {"member": "with one As atom as the first atom's partner in its dimer", "note": "Its own record lists a doubt. In one of its states a bare dimer is flat, and the methods disagree on what that costs.", "r²SCAN+rVV10": 2.13, "HSE06-D3(BJ)": 2.1, "rev-vdW-DF2": 1.86, "RPBE": 1.74}, {"member": "with one As atom in the nearest like top site that isn't bonded to the site", "note": "Its own record lists a doubt. In one of its states a bare dimer is flat, and the methods disagree on what that costs.", "r²SCAN+rVV10": 2.03, "HSE06-D3(BJ)": 1.95, "rev-vdW-DF2": 1.6, "RPBE": 1.47}, {"member": "with one As atom just under the site", "note": "Its own record lists a doubt. In one of its states a bare dimer is flat, and the methods disagree on what that costs. The program warned of one of its states in HSE06-D3(BJ).", "r²SCAN+rVV10": 2.04, "HSE06-D3(BJ)": 2.03, "rev-vdW-DF2": 1.72, "RPBE": 1.6}, {"member": "with one C atom as the first atom's partner in its dimer", "note": "Its own record lists a doubt.", "r²SCAN+rVV10": 1.73, "HSE06-D3(BJ)": 1.61, "rev-vdW-DF2": 1.41, "RPBE": 1.26}, {"member": "with one C atom in the nearest like top site that isn't bonded to the site", "note": "Its own record lists a doubt. In one of its states a bare dimer is flat, and the methods disagree on what that costs.", "r²SCAN+rVV10": 2.01, "HSE06-D3(BJ)": 1.9, "rev-vdW-DF2": 1.55, "RPBE": 1.43}, {"member": "with one C atom just under the site", "note": "Its own record lists a doubt. In one of its states a bare dimer is flat, and the methods disagree on what that costs.", "r²SCAN+rVV10": 2.24, "HSE06-D3(BJ)": 2.27, "rev-vdW-DF2": 2.07, "RPBE": 1.96}, {"member": "with one Ga atom as the first atom's partner in its dimer", "note": "Its own record lists a doubt. In one of its states a bare dimer is flat, and the methods disagree on what that costs.", "r²SCAN+rVV10": 2.09, "HSE06-D3(BJ)": 2.06, "rev-vdW-DF2": 1.8, "RPBE": 1.68}, {"member": "with one Ga atom in the nearest like top site that isn't bonded to the site", "note": "Its own record lists a doubt. In one of its states a bare dimer is flat, and the methods disagree on what that costs.", "r²SCAN+rVV10": 1.96, "HSE06-D3(BJ)": 1.88, "rev-vdW-DF2": 1.51, "RPBE": 1.38}, {"member": "with one Ga atom just under the site", "note": "Its own record lists a doubt. In one of its states a bare dimer is flat, and the methods disagree on what that costs.", "r²SCAN+rVV10": 1.96, "HSE06-D3(BJ)": 1.86, "rev-vdW-DF2": 1.52, "RPBE": 1.39}, {"member": "with one Ge atom in the nearest like top site that isn't bonded to the site", "note": "Its own record lists a doubt. In one of its states a bare dimer is flat, and the methods disagree on what that costs.", "r²SCAN+rVV10": 1.95, "HSE06-D3(BJ)": 1.84, "rev-vdW-DF2": 1.49, "RPBE": 1.35}, {"member": "with one Ge atom just under the site", "note": "Its own record lists a doubt. In one of its states a bare dimer is flat, and the methods disagree on what that costs.", "r²SCAN+rVV10": 1.98, "HSE06-D3(BJ)": 1.87, "rev-vdW-DF2": 1.51, "RPBE": 1.37}, {"member": "with one P atom as the first atom's partner in its dimer", "note": "Its own record lists a doubt. In one of its states a bare dimer is flat, and the methods disagree on what that costs.", "r²SCAN+rVV10": 2.12, "HSE06-D3(BJ)": 2.09, "rev-vdW-DF2": 1.85, "RPBE": 1.73}, {"member": "with one P atom in the nearest like top site that isn't bonded to the site", "note": "Its own record lists a doubt. In one of its states a bare dimer is flat, and the methods disagree on what that costs.", "r²SCAN+rVV10": 2.03, "HSE06-D3(BJ)": 1.94, "rev-vdW-DF2": 1.6, "RPBE": 1.47}, {"member": "with one P atom just under the site", "note": "Its own record lists a doubt. In one of its states a bare dimer is flat, and the methods disagree on what that costs. The program warned of one of its states in HSE06-D3(BJ).", "r²SCAN+rVV10": 2.06, "HSE06-D3(BJ)": 2.06, "rev-vdW-DF2": 1.75, "RPBE": 1.62}, {"member": "with one Sb atom as the first atom's partner in its dimer", "note": "Its own record lists a doubt. In one of its states a bare dimer is flat, and the methods disagree on what that costs.", "r²SCAN+rVV10": 2.14, "HSE06-D3(BJ)": 2.11, "rev-vdW-DF2": 1.86, "RPBE": 1.72}, {"member": "with one Sb atom in the nearest like top site that isn't bonded to the site", "note": "Its own record lists a doubt. In one of its states a bare dimer is flat, and the methods disagree on what that costs.", "r²SCAN+rVV10": 2.03, "HSE06-D3(BJ)": 1.94, "rev-vdW-DF2": 1.58, "RPBE": 1.45}, {"member": "with one Sb atom just under the site", "note": "The program warned of one of its states in HSE06-D3(BJ).", "r²SCAN+rVV10": 2.06, "HSE06-D3(BJ)": 2.05, "rev-vdW-DF2": 1.73, "RPBE": 1.63}, {"member": "with one Sn atom as the first atom's partner in its dimer", "r²SCAN+rVV10": 1.89, "HSE06-D3(BJ)": 1.8, "rev-vdW-DF2": 1.63, "RPBE": 1.47}, {"member": "with one Sn atom in the nearest like top site that isn't bonded to the site", "note": "Its own record lists a doubt. In one of its states a bare dimer is flat, and the methods disagree on what that costs.", "r²SCAN+rVV10": 1.9, "HSE06-D3(BJ)": 1.81, "rev-vdW-DF2": 1.45, "RPBE": 1.31}, {"member": "with one Sn atom just under the site", "r²SCAN+rVV10": 1.84, "HSE06-D3(BJ)": 1.75, "rev-vdW-DF2": 1.38, "RPBE": 1.23}], "agreement": {"margin": 0.03, "all methods but RPBE": {"on_each_member's_sign": {"agree": 21, "disagree": 0}, "on_each_pair's_order": {"agree": 158, "disagree": 7, "too_close_to_tell": 45}}, "all methods": {"on_each_member's_sign": {"agree": 21, "disagree": 0}, "on_each_pair's_order": {"agree": 158, "disagree": 7, "too_close_to_tell": 45}}, "HSE06-D3(BJ) against r²SCAN+rVV10": {"on_each_member's_sign": {"agree": 21, "disagree": 0}, "on_each_pair's_order": {"agree": 169, "disagree": 0, "too_close_to_tell": 41}, "mean_difference": -0.0657, "mean_absolute_difference_as_percent_of_the_mean_size": 3.4, "mean_absolute_difference_in_changes_between_members_as_percent_of_their_mean_size": 39.5}, "rev-vdW-DF2 against r²SCAN+rVV10": {"on_each_member's_sign": {"agree": 21, "disagree": 0}, "on_each_pair's_order": {"agree": 162, "disagree": 7, "too_close_to_tell": 41}, "mean_difference": -0.37, "mean_absolute_difference_as_percent_of_the_mean_size": 18.5, "mean_absolute_difference_in_changes_between_members_as_percent_of_their_mean_size": 81.2}, "RPBE against r²SCAN+rVV10": {"on_each_member's_sign": {"agree": 21, "disagree": 0}, "on_each_pair's_order": {"agree": 163, "disagree": 6, "too_close_to_tell": 41}, "mean_difference": -0.501, "mean_absolute_difference_as_percent_of_the_mean_size": 25.0, "mean_absolute_difference_in_changes_between_members_as_percent_of_their_mean_size": 85.6}}}]}